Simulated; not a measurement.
{"formula": "Y2Co3ZnGe4", "space_group": "P-4m2", "property": "magnetocrystalline anisotropy and orbital moments", "method": {"name": "r²SCAN with spin–orbit coupling, in the projected form, by second variation, summed by tetrahedra", "program": "dft", "known_error": "On 20 ferromagnetic metals in our tests, given their measured structures and orders, it had the measured easy direction for 16 and the anisotropy constant within a factor of two for 10, but another order can reverse its sign. r²SCAN has no unique form for spins that can tilt. On 60 random magnets with small cells, in the DFT code but with smearing, older PAW data and coarser k-meshes, the spin–orbit part in its multicollinear form, which we trust less, differed from the projected form's by a median of 21%, and had the other sign for 6. In the projected form, second variation came within 10% of self-consistent runs for 56 of the 58 of those that had both."}, "notes": ["The anisotropy is for 0 K, and includes the dipolar energy. We haven't tested the orbital moments against measurements.", "The remaining notes are on the crystal's structure and ground state.", "r²SCAN puts the magnetic metals Cr, Fe and Co too low in energy beside many of their compounds, so one that has been made can seem unstable, most of all where that element is among its competing phases.", "r²SCAN can give a metal moments that are too large, or that the real one lacks, and can choose the wrong order."], "structure": {"cell": {"a": 4.055, "c": 9.878}, "sites": [["Y", "2g", 0, 0.5, 0.2614], ["Co", "1a", 0, 0, 0], ["Co", "2g", 0, 0.5, 0.6186], ["Zn", "1b", 0.5, 0.5, 0], ["Ge", "1c", 0.5, 0.5, 0.5], ["Ge", "1d", 0, 0, 0.5], ["Ge", "2g", 0, 0.5, 0.8506]], "relaxed_in": "r²SCAN", "starting_structure": "a calculated one from the Alexandria database"}, "values": {"anisotropy_constant_MJ_per_m3": -0.13, "anisotropy_energy_meV_per_magnetic_atom": -0.14, "easy_plane_at_right_angles_to": "c", "direction_is_clear_of_the_k_point_error": true, "orbital_moments_μB": {"spins along c": {"Co1": 0.107}, "spins along a": {"Co1": 0.098}}}, "ground_state": {"method": "r²SCAN", "program": "dft", "energy_above_hull_meV_per_atom": 48, "magnetic_order": "antiferromagnetic"}, "notes_on_the_results": {"notes": ["In the calculated order, spins are opposed in all of the Co1–Co1 pairs at 4.06 Å and in none at 5.74 Å. An element's sites are numbered as they come in the structure. The real crystal's pattern can be another.", "Spin–orbit coupling is added to the collinear state by second variation. In r²SCAN the spin moments within atomic spheres are Co1 ±1.58 μB.", "The spins lie in the plane at right angles to c. Along c they cost 0.137 meV per magnetic atom more, so K = −0.135 MJ/m³, to within about 0.019 from the k-points and how they are summed.", "In meV per magnetic atom, the energy along a less that along c is made of −0.130 from spin–orbit coupling in second variation with smearing, −0.009 from removing the smearing and +0.003 from the dipolar fields between the atoms (without a sample's shape). Half the change in each element's spin–orbit energy is Y +0.005, Co −0.150, Zn −0.016, Ge +0.034. That splits what two elements cause together equally between them, and would add up to the first part if second order were exact.", "Orbital moments are means over a site's atoms, projected on orthogonalised (Löwdin) atomic orbitals, in second variation, and positive where parallel to the atom's spin.", "The dipolar part is summed over the spin density of the run without spin–orbit coupling. It leaves out each atom's field on itself, taking an atom to be all the points that lie nearest to it. With touching spheres as the atoms, it would be +0.001 meV per magnetic atom, in place of +0.003.", "In its projected form, r²SCAN sees the spin density only along the direction that is being tested, so a tilt of the spins away from that direction has no exchange field.", "The finest k-mesh has 1,024 points. The directions' energies are summed on it by tetrahedra, which have no smearing but converge more slowly with the k-mesh. The density, the spin and orbital moments and the elements' shares have a Gaussian smearing of 0.1 eV. The PAW data and the cutoff, of 561 eV, are the defaults of the DFT code."]}, "run_times": {"this_property": ["r²SCAN single point (20 atoms, 128 k-points, spin-polarised): 38 s on 8 vCPUs (Intel Xeon).", "NumPy and SciPy, dipolar sum over the spin density: 12 s on 8 vCPUs (Intel Xeon).", "r²SCAN single point with force-theorem magnetic anisotropy, continued from the converged state, 2 runs (20 atoms, 128 k-points, spin-polarised): 2.0 min and 7.2 min (1,024-point k-mesh for the non-self-consistent bands) on 8 vCPUs (Intel Xeon).", "Together these used 80 vCPU-minutes."]}}